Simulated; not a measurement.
{"formula": "Cu2ZrSe2S", "space_group": "C2/m", "property": "infrared spectrum", "method": {"name": "r²SCAN, from the harmonic vibrations at Γ and the Born charges", "program": "dft", "known_error": "In our tests of r²SCAN on 200 measured infrared and Raman lines of 41 crystals, half of the frequencies were within 1.6% and nine in ten within 7%, soft ones worst, but no intensity was compared with a measurement."}, "notes": ["By symmetry, the optical modes are 12Ag + 6Bg, seen in Raman spectra alone; and 5Au + 10Bu, seen in infrared spectra alone.", "Only a few kinds of bond are examined in naming a mode's motion, so it may also stretch others.", "The lines are at their harmonic, transverse frequencies. Stability away from Γ wasn't calculated. Intensities are areas, averaged over directions and for a mole of the formula as it's written. A relative one has the largest as 100, and is null where symmetry forbids the line. Brackets give the direction of the field that is absorbed. Only the main shares of the kinetic energy are given.", "The remaining notes are on the crystal's structure and ground state.", "r²SCAN puts Cu's and Ag's filled d levels too high, so such a compound's gap is typically 0.6 to 1.1 eV too narrow, and can close."], "structure": {"cell": {"a": 18.924, "b": 3.849, "c": 6.81, "beta": 96.5}, "sites": [["Cu", "4i", 0.0419, 0, 0.1677], ["Cu", "4i", 0.2906, 0, 0.5628], ["Zr", "4i", 0.3558, 0, 0.9564], ["Se", "4i", 0.2459, 0, 0.2183], ["Se", "4i", 0.4182, 0, 0.6383], ["S", "4i", 0.083, 0, 0.8566]], "relaxed_in": "r²SCAN", "starting_structure": "a calculated one from the Open Quantum Materials Database"}, "values": {"infrared_active_lines": 15, "strongest_line_cm-1": 277, "its_intensity_km_per_mol": 567, "total_intensity_km_per_mol": 1355, "highest_polar_longitudinal_frequency_cm-1": 339, "lines": [{"frequency_cm-1": 47, "symmetry": "Bg", "relative_intensity": null, "raman_active": true, "kinetic_energy": "Se 36%, Cu 34%, Zr 24%"}, {"frequency_cm-1": 52, "symmetry": "Au (∥ b)", "relative_intensity": 0, "raman_active": false, "kinetic_energy": "Cu 81%"}, {"frequency_cm-1": 70, "symmetry": "Bu (⊥ b)", "relative_intensity": 0, "raman_active": false, "kinetic_energy": "Cu 65%, Se 20%"}, {"frequency_cm-1": 71, "symmetry": "Ag", "relative_intensity": null, "raman_active": true, "kinetic_energy": "Cu 36%, Zr 31%, Se 25%"}, {"frequency_cm-1": 81, "symmetry": "Ag", "relative_intensity": null, "raman_active": true, "kinetic_energy": "Cu 61%, Se 32%"}, {"frequency_cm-1": 95, "symmetry": "Au (∥ b)", "relative_intensity": 2, "raman_active": false, "kinetic_energy": "Se 48%, Cu 33%"}, {"frequency_cm-1": 100, "symmetry": "Bg", "relative_intensity": null, "raman_active": true, "kinetic_energy": "Zr 35%, Se 29%, Cu 26%"}, {"frequency_cm-1": 116, "symmetry": "Ag", "relative_intensity": null, "raman_active": true, "kinetic_energy": "Cu 61%, Se 30%"}, {"frequency_cm-1": 117, "symmetry": "Bu (⊥ b)", "relative_intensity": 1, "raman_active": false, "kinetic_energy": "Cu 68%, Se 29%"}, {"frequency_cm-1": 118, "symmetry": "Au (∥ b)", "relative_intensity": 43, "raman_active": false, "kinetic_energy": "Se 48%, Zr 38%"}, {"frequency_cm-1": 119, "symmetry": "Bg", "relative_intensity": null, "raman_active": true, "kinetic_energy": "Se 43%, Cu 32%, Zr 21%"}, {"frequency_cm-1": 129, "symmetry": "Ag", "relative_intensity": null, "raman_active": true, "kinetic_energy": "Cu 52%, Se 31%, Zr 16%"}, {"frequency_cm-1": 132, "symmetry": "Bu (⊥ b)", "relative_intensity": 0, "raman_active": false, "kinetic_energy": "Cu 50%, Se 32%"}, {"frequency_cm-1": 146, "symmetry": "Ag", "relative_intensity": null, "raman_active": true, "kinetic_energy": "Se 39%, Cu 35%, Zr 22%"}, {"frequency_cm-1": 148, "symmetry": "Bg", "relative_intensity": null, "raman_active": true, "kinetic_energy": "Cu 60%, Se 39%", "motion": "stretches Cu–Se"}, {"frequency_cm-1": 153, "symmetry": "Bu (⊥ b)", "relative_intensity": 2, "raman_active": false, "kinetic_energy": "Cu 42%, Zr 30%, Se 25%"}, {"frequency_cm-1": 155, "symmetry": "Ag", "relative_intensity": null, "raman_active": true, "kinetic_energy": "Cu 60%, Zr 24%"}, {"frequency_cm-1": 174, "symmetry": "Ag", "relative_intensity": null, "raman_active": true, "kinetic_energy": "Se 69%, Zr 23%"}, {"frequency_cm-1": 182, "symmetry": "Bu (⊥ b)", "relative_intensity": 6, "raman_active": false, "kinetic_energy": "Se 66%, Cu 33%", "motion": "stretches Cu–Se"}, {"frequency_cm-1": 199, "symmetry": "Bg", "relative_intensity": null, "raman_active": true, "kinetic_energy": "Se 52%, Cu 48%", "motion": "stretches Cu–Se"}, {"frequency_cm-1": 200, "symmetry": "Au (∥ b)", "relative_intensity": 2, "raman_active": false, "kinetic_energy": "Se 52%, Cu 48%", "motion": "stretches Cu–Se"}, {"frequency_cm-1": 201, "symmetry": "Bu (⊥ b)", "relative_intensity": 19, "raman_active": false, "kinetic_energy": "Se 51%, Zr 35%"}, {"frequency_cm-1": 206, "symmetry": "Ag", "relative_intensity": null, "raman_active": true, "kinetic_energy": "Se 59%, Cu 31%", "motion": "stretches Cu–Se"}, {"frequency_cm-1": 210, "symmetry": "Bu (⊥ b)", "relative_intensity": 8, "raman_active": false, "kinetic_energy": "Se 51%, Cu 44%", "motion": "stretches Cu–Se"}, {"frequency_cm-1": 224, "symmetry": "Ag", "relative_intensity": null, "raman_active": true, "kinetic_energy": "Se 52%, Cu 28%, Zr 18%", "motion": "stretches Cu–Se"}, {"frequency_cm-1": 240, "symmetry": "Bu (⊥ b)", "relative_intensity": 6, "raman_active": false, "kinetic_energy": "S 79%, Cu 18%", "motion": "stretches Cu–S"}, {"frequency_cm-1": 252, "symmetry": "Ag", "relative_intensity": null, "raman_active": true, "kinetic_energy": "Se 40%, S 25%, Zr 23%"}, {"frequency_cm-1": 255, "symmetry": "Bu (⊥ b)", "relative_intensity": 20, "raman_active": false, "kinetic_energy": "Se 46%, Zr 41%"}, {"frequency_cm-1": 268, "symmetry": "Ag", "relative_intensity": null, "raman_active": true, "kinetic_energy": "S 60%, Cu 19%", "motion": "stretches Cu–S"}, {"frequency_cm-1": 276, "symmetry": "Bg", "relative_intensity": null, "raman_active": true, "kinetic_energy": "S 81%, Zr 19%"}, {"frequency_cm-1": 277, "symmetry": "Au (∥ b)", "relative_intensity": 100, "raman_active": false, "kinetic_energy": "S 79%, Zr 20%"}, {"frequency_cm-1": 326, "symmetry": "Ag", "relative_intensity": null, "raman_active": true, "kinetic_energy": "S 79%, Zr 18%"}, {"frequency_cm-1": 328, "symmetry": "Bu (⊥ b)", "relative_intensity": 30, "raman_active": false, "kinetic_energy": "S 76%, Zr 22%"}]}, "ground_state": {"method": "r²SCAN", "program": "dft", "energy_above_hull_meV_per_atom": 0, "magnetic_order": "none"}, "notes_on_the_results": {"notes": ["The Born charges, as means over directions and each element's atoms, are 0.56 for Cu, 4.21 for Zr, −1.71 for Se and −1.93 for S. A line's dipole needn't follow from the mean Born charges, since their principal values run from 0.17 to 1.07 for Cu, from 3.17 to 5.88 for Zr, from −3.03 to −0.84 for Se and from −3.26 to −0.73 for S."]}, "run_times": {"this_property": ["r²SCAN DFPT Γ-point phonons, permittivity and Born charges with their ground state (12 atoms, 160 k-points, 640-point k-mesh for the density and further k-points of its own for the field's response): 5.7 min on 16 vCPUs (AMD EPYC)."]}}